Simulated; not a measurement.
{"formula": "NaMgPuCl6", "space_group": "P-31c", "property": "orbital make-up of the electronic states", "method": {"name": "r²SCAN+U (U = 1 eV on Pu), with Löwdin's projections of the states", "program": "dft", "known_error": "We haven't tested it with a U on an f shell, and without a U another choice of orbitals often changes a share by 10 to 60% of itself, and typically moves a centre by 0.1 eV, or by 0.3 for an early metal's d and 0.7 for a metal's p."}, "notes": ["The DFT code projects the states on free atoms' orbitals, made orthogonal by Löwdin's method, and our own script averages over energy, so counts and shares are approximate.", "A shell's centre is the mean energy of the middle 80% of its filled states, over all its element's atoms, and its marks are the means around their 10% and 90% points. Its count includes its share of the bonds, so a formally empty shell has one too.", "Energies are from the valence-band top, and states are counted down to −12 eV, or −17 for Pu 6d and Cl 3p. A shell may have gaps between its marks, so its centre is a mean and needn't be a level. Weight in a distant band can pull a mark far out, and the centre too.", "The U lowers the filled states of the shell that it acts on and raises the empty ones, so these figures depend on its size.", "In reality the 5f states of Pu are much changed by spin–orbit coupling and by correlation, which are left out, so their figures are only a rough guide.", "The shares of the highest filled and the lowest empty state are means over any states that are degenerate with them. Those within 0.3 eV can differ, since a flatter band nearby can outweigh that state.", "The rest of the states lies in shells that aren't named, such as most elements' outer s, or in no orbital, as between the atoms. Most metals' empty p shells aren't projected on, so their neighbours' counts and shares take in part of that weight.", "The d shell of Pu is wide enough to take in part of the neighbours' states, so its weight in the filled states can be too high.", "The remaining notes are on the crystal's structure and ground state.", "With spin–orbit coupling a gap in r²SCAN+U is usually too narrow, so it needn't be nearer the real one than the gap without.", "r²SCAN+U can choose the wrong magnetic order, or give one to a crystal that really has none."], "caution": "The crystal's structure or ground state is in some doubt; see the notes after the results.", "structure": {"cell": {"a": 6.76, "c": 12.118}, "sites": [["Na", "2b", 0, 0, 0], ["Mg", "2c", "1/3", "2/3", 0.25], ["Pu", "2d", "2/3", "1/3", 0.25], ["Cl", "12i", 0.0254, 0.364, 0.1313]], "relaxed_in": "r²SCAN+U (U = 1 eV on Pu)", "starting_structure": "a calculated one from the Alexandria database"}, "values": {"filled_shells": {"Pu 6d": {"electrons_per_atom": 1.8, "centre_eV": null, "lower_mark_eV": null, "upper_mark_eV": -2.4}, "Pu 5f": {"electrons_per_atom": 5.2, "centre_eV": -0.56, "lower_mark_eV": -2.3, "upper_mark_eV": 0.0}, "Cl 3p": {"electrons_per_atom": 5.5, "centre_eV": -2.81, "lower_mark_eV": -4.0, "upper_mark_eV": -1.9}}, "shares_within_0.3_eV_of_the_valence_band_top_percent": {"Pu 5f": 92, "Cl 3p": 7, "the rest": 1}, "shares_within_0.3_eV_of_the_conduction_band_bottom_percent": {"Pu 5f": 92, "Cl 3p": 6, "the rest": 2}, "shares_of_the_highest_filled_state_percent": {"Pu 5f": 97, "Cl 3p": 2, "the rest": 1}, "shares_of_the_lowest_empty_state_percent": {"Pu 5f": 93, "Cl 3p": 5, "the rest": 2}, "other_spins_edge_below_the_valence_band_top_eV": 1.65, "other_spins_edge_above_the_conduction_band_bottom_eV": 1.67, "top_and_bottom_have_opposite_spins": false}, "ground_state": {"method": "r²SCAN+U", "program": "dft", "energy_above_hull_meV_per_atom": 24, "magnetic_order": "ferromagnetic", "kind_of_order_is_decided_in_this_method": false}, "notes_on_the_results": {"notes": ["Part of Pu 6d lies far down, among the s bands, which pull its lower mark down to −15.0 eV, and can pull its centre too, which comes out at −6.15 eV, so neither is given as a value.", "The remaining notes are on the crystal's structure and ground state.", "The ground state's moments on plutonium are the spins alone, without the orbital moments that spin–orbit coupling brings. The real moments on plutonium, and their order, may be quite different, or they may vanish.", "The magnetic order is undecided, since the lowest states are too close to rank with confidence.", "An order of the f orbitals strains the crystal by up to 0.3%, which is averaged out in the structure that is given.", "The electrons with a U may settle in several states, and this is the lowest that a search found in this cell."]}, "run_times": {"this_property": ["r²SCAN+U single point with density of states (18 atoms, 75 k-points, 500-point k-mesh for the density of states, spin-polarised): 3.9 min on 16 vCPUs (Intel Xeon)."]}}